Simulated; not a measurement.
{"material": "amorphous Ga₀.₈Sr₀.₂O₁.₄ on 4H-SiC", "family": "amorphous insulators on GaN and silicon carbide", "design": {"channel": "4H-SiC", "host": "Ga", "guest": "Sr", "share": 0.2, "nitrogen": 0}, "what": "one periodic stack of amorphous Ga₀.₈Sr₀.₂O₁.₄ and 4H-SiC(0001), with two interfaces", "formula": "Ga36Sr9C120H24O75Si120", "method": "Quenched from the melt with the learned potential PET-MAD, and partly relaxed in r²SCAN with the channel's inner planes held. The barriers use this stack's line-up, HSE06 edges for the channel, and dielectric-dependent PBE0 edges for the vibrating glass. The channel is two mirrored halves, whose backs are capped with hydrogen and face each other across a gap.", "check_against_measurements": {"summary": "Barriers for holes were compared with 18 photoemission values from three groups, mostly of simple oxides on GaN. A change of insulator within one group's values was 0.63 eV off, against 1.03 eV for predicting no change, but among the metal oxides alone it was hardly better than predicting no change. Barriers for electrons failed the same check (1.6 eV off, no better than no change), and oxynitrides, the interface's own dipole and the other properties are unchecked.", "properties": {"barrier for holes": {"bar": "missed, with an error in a change of 0.63 eV, where 0.5 was allowed and predicting no change gives 1.03", "least_change_taken_as_resolved": "0.65 eV"}}, "failed": {"barrier for electrons": "an error in a change of 1.63 eV, against a bar of 0.50 and 1.60 for predicting no change"}}, "known_limit": "Against 12 measured cases on GaN and SiC, ten of this method's conduction edges were within about 0.8 eV, as often high as low. MgO's was about 3 eV too low, and that of an oxide of Al and Ti 1.5 eV too high. So a change in the barrier for electrons between insulators was no better than predicting none.", "caveats": ["By our own rule, a cell is partly crystallised if its cations' strongest Bragg peak is over half a perfect crystal's. Glassy ones have 0.15 to 0.4 of it, and some lie between.", "The hybrid's gaps of these glasses can miss those of real films by about 2 eV either way. Silica's is 9.9 eV against a measured 8.9 (Afanas'ev and Stesmans, 2000), and MgO's barriers on GaN are 2.3 eV for holes and 0.1 for electrons, against a measured 1.2 and 2.8 (Supardan and colleagues, 2019)."], "quench_ps": 13.8, "partly_crystallised": false, "strongest_bragg_peak_of_the_cations": 0.259, "barriers_ev": {"electrons": -1.276, "holes": 3.295}, "r2scan_gap_at_one_k_point_ev": 0.883, "largest_force_left_ev_angstrom": 0.113, "structure_from_learned_potential": {"lattice_angstrom": [[9.228, 5.328, 0.0], [-9.228, 5.328, 0.0], [0.0, 0.0, 46.005]], "sites_fractional": [["Si", 0.9996, 0.4989, 0.5965], ["Si", 0.1654, 0.8328, 0.5964], ["Si", 0.9985, 0.0027, 0.5959], ["Si", 0.1665, 0.3349, 0.5945], ["Si", 0.3326, 0.6672, 0.5961], ["Si", 0.3303, 0.1645, 0.5948], ["Si", 0.4985, 0.5022, 0.5958], ["Si", 0.6654, 0.8341, 0.5953], ["Si", 0.4973, 0.9999, 0.5942], ["Si", 0.6666, 0.3324, 0.5962], ["Si", 0.8282, 0.6683, 0.5969], ["Si", 0.8334, 0.168, 0.5948], ["C", 0.1655, 0.666, 0.5826], ["C", 0.3313, 0.9992, 0.5812], ["C", 0.1652, 0.1674, 0.5816], ["C", 0.3323, 0.501, 0.5817], ["C", 0.4988, 0.8332, 0.5819], ["C", 0.4991, 0.3341, 0.5828], ["C", 0.6642, 0.6677, 0.5817], ["C", 0.8317, 0.0002, 0.5819], ["C", 0.6662, 0.1663, 0.5816], ["C", 0.8332, 0.5021, 0.5831], ["C", 0.9979, 0.8342, 0.5831], ["C", 0.9993, 0.3336, 0.5816], ["Si", 0.1663, 0.6665, 0.5414], ["Si", 0.3327, 0.9996, 0.5407], ["Si", 0.1663, 0.1666, 0.5408], ["Si", 0.3332, 0.5003, 0.5409], ["Si", 0.4996, 0.833, 0.5409], ["Si", 0.5, 0.3336, 0.5414], ["Si", 0.6663, 0.6668, 0.541], ["Si", 0.833, 0.9998, 0.5409], ["Si", 0.6666, 0.1667, 0.5408], ["Si", 0.8335, 0.5007, 0.5417], ["Si", 0.9995, 0.8333, 0.5416], ["Si", 0.9998, 0.3336, 0.5408], ["C", 0.1667, 0.5, 0.5274], ["C", 0.3333, 0.8333, 0.5274], ["C", 0.1667, 1.0, 0.5274], ["C", 0.3333, 0.3333, 0.5274], ["C", 0.5, 0.6667, 0.5274], ["C", 0.5, 0.1667, 0.5274], ["C", 0.6667, 0.5, 0.5274], ["C", 0.8333, 0.8333, 0.5274], ["C", 0.6667, 1.0, 0.5274], ["C", 0.8333, 0.3333, 0.5274], ["C", 0.0, 0.6667, 0.5274], ["C", 0.0, 0.1667, 0.5274], ["Si", 0.1667, 0.5, 0.4862], ["Si", 0.3333, 0.8333, 0.4862], ["Si", 0.1667, 1.0, 0.4862], ["Si", 0.3333, 0.3333, 0.4862], ["Si", 0.5, 0.6667, 0.4862], ["Si", 0.5, 0.1667, 0.4862], ["Si", 0.6667, 0.5, 0.4862], ["Si", 0.8333, 0.8333, 0.4862], ["Si", 0.6667, 1.0, 0.4862], ["Si", 0.8333, 0.3333, 0.4862], ["Si", 0.0, 0.6667, 0.4862], ["Si", 0.0, 0.1667, 0.4862], ["C", 0.1667, 0.6667, 0.4725], ["C", 0.3333, 0.0, 0.4725], ["C", 0.1667, 0.1667, 0.4725], ["C", 0.3333, 0.5, 0.4725], ["C", 0.5, 0.8333, 0.4725], ["C", 0.5, 0.3333, 0.4725], ["C", 0.6667, 0.6667, 0.4725], ["C", 0.8333, 0.0, 0.4725], ["C", 0.6667, 0.1667, 0.4725], ["C", 0.8333, 0.5, 0.4725], ["C", 0.0, 0.8333, 0.4725], ["C", 0.0, 0.3333, 0.4725], ["Si", 0.1667, 0.6667, 0.4315], ["Si", 0.3333, 0.0, 0.4315], ["Si", 0.1667, 0.1667, 0.4315], ["Si", 0.3333, 0.5, 0.4315], ["Si", 0.5, 0.8333, 0.4315], ["Si", 0.5, 0.3333, 0.4315], ["Si", 0.6667, 0.6667, 0.4315], ["Si", 0.8333, 0.0, 0.4315], ["Si", 0.6667, 0.1667, 0.4315], ["Si", 0.8333, 0.5, 0.4315], ["Si", 0.0, 0.8333, 0.4315], ["Si", 0.0, 0.3333, 0.4315], ["C", 1.0, 0.5, 0.4179], ["C", 0.1667, 0.8333, 0.4179], ["C", 0.0, 0.0, 0.4179], ["C", 0.1667, 0.3333, 0.4179], ["C", 0.3333, 0.6667, 0.4179], ["C", 0.3333, 0.1667, 0.4179], ["C", 0.5, 0.5, 0.4179], ["C", 0.6667, 0.8333, 0.4179], ["C", 0.5, 1.0, 0.4179], ["C", 0.6667, 0.3333, 0.4179], ["C", 0.8333, 0.6667, 0.4179], ["C", 0.8333, 0.1667, 0.4179], ["Si", 1.0, 0.5, 0.3768], ["Si", 0.1667, 0.8333, 0.3768], ["Si", 0.0, 0.0, 0.3768], ["Si", 0.1667, 0.3333, 0.3768], ["Si", 0.3333, 0.6667, 0.3768], ["Si", 0.3333, 0.1667, 0.3768], ["Si", 0.5, 0.5, 0.3768], ["Si", 0.6667, 0.8333, 0.3768], ["Si", 0.5, 1.0, 0.3768], ["Si", 0.6667, 0.3333, 0.3768], ["Si", 0.8333, 0.6667, 0.3768], ["Si", 0.8333, 0.1667, 0.3768], ["C", 0.1667, 0.6667, 0.3631], ["C", 0.3333, 0.0, 0.3631], ["C", 0.1667, 0.1667, 0.3631], ["C", 0.3333, 0.5, 0.3631], ["C", 0.5, 0.8333, 0.3631], ["C", 0.5, 0.3333, 0.3631], ["C", 0.6667, 0.6667, 0.3631], ["C", 0.8333, 0.0, 0.3631], ["C", 0.6667, 0.1667, 0.3631], ["C", 0.8333, 0.5, 0.3631], ["C", 0.0, 0.8333, 0.3631], ["C", 0.0, 0.3333, 0.3631], ["H", 0.1667, 0.6667, 0.3398], ["H", 0.3333, 0.0, 0.3398], ["H", 0.1667, 0.1667, 0.3398], ["H", 0.3333, 0.5, 0.3398], ["H", 0.5, 0.8333, 0.3398], ["H", 0.5, 0.3333, 0.3398], ["H", 0.6667, 0.6667, 0.3398], ["H", 0.8333, 0.0, 0.3398], ["H", 0.6667, 0.1667, 0.3398], ["H", 0.8333, 0.5, 0.3398], ["H", 0.0, 0.8333, 0.3398], ["H", 0.0, 0.3333, 0.3398], ["Si", 0.001, 0.4987, 0.9998], ["Si", 0.1661, 0.8326, 0.0009], ["Si", 0.004, 0.0019, 0.9987], ["Si", 0.1649, 0.3345, 0.9983], ["Si", 0.3371, 0.6644, 0.0007], ["Si", 0.3335, 0.1688, 0.9988], ["Si", 0.4999, 0.5025, 0.9961], ["Si", 0.6717, 0.8348, 0.9992], ["Si", 0.4975, 0.9949, 0.0013], ["Si", 0.6632, 0.3281, 0.9996], ["Si", 0.8341, 0.6657, 0.9993], ["Si", 0.8344, 0.1666, 0.999], ["C", 0.1681, 0.6655, 0.0138], ["C", 0.3327, 0.0002, 0.0137], ["C", 0.167, 0.1675, 0.013], ["C", 0.3345, 0.4984, 0.0133], ["C", 0.5032, 0.8315, 0.0137], ["C", 0.5008, 0.3357, 0.0123], ["C", 0.6675, 0.6662, 0.0126], ["C", 0.8363, 0.0013, 0.013], ["C", 0.6658, 0.1638, 0.0138], ["C", 0.8324, 0.4978, 0.0125], ["C", 0.9996, 0.8327, 0.0135], ["C", 0.9982, 0.3327, 0.0134], ["Si", 0.1668, 0.6661, 0.0548], ["Si", 0.3331, 0.0005, 0.0547], ["Si", 0.1666, 0.1669, 0.054], ["Si", 0.3339, 0.4993, 0.0541], ["Si", 0.5009, 0.8327, 0.0548], ["Si", 0.4999, 0.3343, 0.0538], ["Si", 0.6663, 0.6662, 0.0539], ["Si", 0.8341, 0.0004, 0.0542], ["Si", 0.6667, 0.1664, 0.0547], ["Si", 0.833, 0.4996, 0.0542], ["Si", 0.9997, 0.8335, 0.0545], ["Si", 0.9997, 0.3331, 0.0543], ["C", 0.1667, 0.5, 0.0683], ["C", 0.3333, 0.8333, 0.0683], ["C", 0.1667, 1.0, 0.0683], ["C", 0.3333, 0.3333, 0.0683], ["C", 0.5, 0.6667, 0.0683], ["C", 0.5, 0.1667, 0.0683], ["C", 0.6667, 0.5, 0.0683], ["C", 0.8333, 0.8333, 0.0683], ["C", 0.6667, 1.0, 0.0683], ["C", 0.8333, 0.3333, 0.0683], ["C", 0.0, 0.6667, 0.0683], ["C", 0.0, 0.1667, 0.0683], ["Si", 0.1667, 0.5, 0.1095], ["Si", 0.3333, 0.8333, 0.1095], ["Si", 0.1667, 1.0, 0.1095], ["Si", 0.3333, 0.3333, 0.1095], ["Si", 0.5, 0.6667, 0.1095], ["Si", 0.5, 0.1667, 0.1095], ["Si", 0.6667, 0.5, 0.1095], ["Si", 0.8333, 0.8333, 0.1095], ["Si", 0.6667, 1.0, 0.1095], ["Si", 0.8333, 0.3333, 0.1095], ["Si", 0.0, 0.6667, 0.1095], ["Si", 0.0, 0.1667, 0.1095], ["C", 0.1667, 0.6667, 0.1232], ["C", 0.3333, 0.0, 0.1232], ["C", 0.1667, 0.1667, 0.1232], ["C", 0.3333, 0.5, 0.1232], ["C", 0.5, 0.8333, 0.1232], ["C", 0.5, 0.3333, 0.1232], ["C", 0.6667, 0.6667, 0.1232], ["C", 0.8333, 0.0, 0.1232], ["C", 0.6667, 0.1667, 0.1232], ["C", 0.8333, 0.5, 0.1232], ["C", 0.0, 0.8333, 0.1232], ["C", 0.0, 0.3333, 0.1232], ["Si", 0.1667, 0.6667, 0.1642], ["Si", 0.3333, 0.0, 0.1642], ["Si", 0.1667, 0.1667, 0.1642], ["Si", 0.3333, 0.5, 0.1642], ["Si", 0.5, 0.8333, 0.1642], ["Si", 0.5, 0.3333, 0.1642], ["Si", 0.6667, 0.6667, 0.1642], ["Si", 0.8333, 0.0, 0.1642], ["Si", 0.6667, 0.1667, 0.1642], ["Si", 0.8333, 0.5, 0.1642], ["Si", 0.0, 0.8333, 0.1642], ["Si", 0.0, 0.3333, 0.1642], ["C", 1.0, 0.5, 0.1778], ["C", 0.1667, 0.8333, 0.1778], ["C", 0.0, 0.0, 0.1778], ["C", 0.1667, 0.3333, 0.1778], ["C", 0.3333, 0.6667, 0.1778], ["C", 0.3333, 0.1667, 0.1778], ["C", 0.5, 0.5, 0.1778], ["C", 0.6667, 0.8333, 0.1778], ["C", 0.5, 1.0, 0.1778], ["C", 0.6667, 0.3333, 0.1778], ["C", 0.8333, 0.6667, 0.1778], ["C", 0.8333, 0.1667, 0.1778], ["Si", 1.0, 0.5, 0.2189], ["Si", 0.1667, 0.8333, 0.2189], ["Si", 0.0, 0.0, 0.2189], ["Si", 0.1667, 0.3333, 0.2189], ["Si", 0.3333, 0.6667, 0.2189], ["Si", 0.3333, 0.1667, 0.2189], ["Si", 0.5, 0.5, 0.2189], ["Si", 0.6667, 0.8333, 0.2189], ["Si", 0.5, 1.0, 0.2189], ["Si", 0.6667, 0.3333, 0.2189], ["Si", 0.8333, 0.6667, 0.2189], ["Si", 0.8333, 0.1667, 0.2189], ["C", 0.1667, 0.6667, 0.2326], ["C", 0.3333, 0.0, 0.2326], ["C", 0.1667, 0.1667, 0.2326], ["C", 0.3333, 0.5, 0.2326], ["C", 0.5, 0.8333, 0.2326], ["C", 0.5, 0.3333, 0.2326], ["C", 0.6667, 0.6667, 0.2326], ["C", 0.8333, 0.0, 0.2326], ["C", 0.6667, 0.1667, 0.2326], ["C", 0.8333, 0.5, 0.2326], ["C", 0.0, 0.8333, 0.2326], ["C", 0.0, 0.3333, 0.2326], ["H", 0.1667, 0.6667, 0.2559], ["H", 0.3333, 0.0, 0.2559], ["H", 0.1667, 0.1667, 0.2559], ["H", 0.3333, 0.5, 0.2559], ["H", 0.5, 0.8333, 0.2559], ["H", 0.5, 0.3333, 0.2559], ["H", 0.6667, 0.6667, 0.2559], ["H", 0.8333, 0.0, 0.2559], ["H", 0.6667, 0.1667, 0.2559], ["H", 0.8333, 0.5, 0.2559], ["H", 0.0, 0.8333, 0.2559], ["H", 0.0, 0.3333, 0.2559], ["O", 0.149, 0.954, 0.8922], ["Ga", 0.1745, 0.9932, 0.7156], ["O", 0.2349, 0.4007, 0.7397], ["Ga", 0.7554, 0.8835, 0.8507], ["O", 0.9226, 0.7092, 0.7843], ["O", 0.8367, 0.3274, 0.6791], ["O", 0.7079, 0.0499, 0.7817], ["O", 0.8655, 0.5109, 0.7288], ["O", 0.6585, 0.5227, 0.6822], ["O", 0.2584, 0.6304, 0.8208], ["O", 0.3457, 0.6687, 0.6318], ["O", 0.6039, 0.5482, 0.7917], ["O", 0.5827, 0.2635, 0.7851], ["O", 0.6548, 0.9324, 0.8762], ["Ga", 0.4724, 0.202, 0.7502], ["O", 0.3415, 0.0252, 0.732], ["O", 0.8135, 0.8504, 0.6812], ["Ga", 0.1672, 0.1601, 0.6553], ["O", 0.6686, 0.8394, 0.6318], ["Ga", 0.4947, 0.3369, 0.6867], ["O", 0.9495, 0.0092, 0.8444], ["O", 0.0533, 0.177, 0.7849], ["O", 0.2426, 0.0635, 0.8357], ["O", 0.6608, 0.3095, 0.9637], ["O", 0.2358, 0.7263, 0.9132], ["Ga", 0.6818, 0.1896, 0.8046], ["Ga", 0.4823, 0.6236, 0.8029], ["O", 0.4886, 0.6677, 0.6761], ["O", 0.3385, 0.4268, 0.8106], ["Ga", 0.3671, 0.9948, 0.8332], ["O", 0.8393, 0.1734, 0.6311], ["O", 0.8247, 0.1663, 0.9631], ["Ga", 0.2896, 0.7423, 0.788], ["Sr", 0.9984, 0.4561, 0.842], ["O", 0.4967, 0.517, 0.6313], ["O", 0.4961, 0.5118, 0.9608], ["Ga", 0.8888, 0.9084, 0.7182], ["O", 0.7849, 0.2996, 0.8732], ["O", 0.6754, 0.4949, 0.8911], ["Ga", 0.4926, 0.8342, 0.6573], ["O", 0.5698, 0.1134, 0.8388], ["O", 0.6699, 0.3218, 0.6311], ["O", 0.3215, 0.327, 0.6749], ["O", 0.9276, 0.2504, 0.7341], ["Sr", 0.3117, 0.6455, 0.719], ["O", 0.1638, 0.6693, 0.7572], ["Ga", 0.6179, 0.8916, 0.7574], ["Ga", 0.6583, 0.1045, 0.8775], ["Ga", 0.3961, 0.7226, 0.8512], ["O", 0.3285, 0.924, 0.796], ["O", 0.0027, 0.4878, 0.6319], ["Ga", 0.1594, 0.7896, 0.8849], ["O", 0.4997, 0.1633, 0.6768], ["O", 0.7552, 0.8414, 0.747], ["O", 0.8783, 0.3088, 0.8002], ["O", 0.1697, 0.3394, 0.6307], ["O", 0.3388, 0.6702, 0.9647], ["O", 0.4495, 0.7168, 0.7724], ["Ga", 0.6683, 0.3791, 0.8613], ["Sr", 0.5159, 0.7167, 0.9252], ["Ga", 0.4802, 0.3413, 0.8041], ["O", 0.1667, 0.8234, 0.9652], ["Ga", 0.8486, 0.836, 0.9468], ["Ga", 0.7826, 0.6173, 0.8121], ["O", 0.778, 0.4616, 0.8283], ["Ga", 0.2318, 0.3176, 0.7741], ["Sr", 0.9278, 0.6096, 0.6699], ["O", 0.8005, 0.7938, 0.9082], ["O", 0.1837, 0.0138, 0.6765], ["O", 0.662, 0.0151, 0.6722], ["O", 0.1563, 0.3394, 0.9639], ["O", 0.3622, 0.8721, 0.6797], ["Ga", 0.1212, 0.0653, 0.8647], ["Ga", 0.8304, 0.0059, 0.6576], ["O", 0.0022, 0.9919, 0.963], ["Ga", 0.3501, 0.4006, 0.855], ["Ga", 0.6565, 0.1413, 0.9491], ["Ga", 0.9029, 0.1956, 0.7735], ["O", 0.8102, 0.6717, 0.6321], ["O", 0.777, 0.7192, 0.8448], ["Ga", 0.4929, 0.0198, 0.7076], ["O", 0.627, 0.1845, 0.7301], ["O", 0.5798, 0.1127, 0.9123], ["Ga", 0.1785, 0.6678, 0.9504], ["O", 0.1582, 0.4543, 0.6827], ["O", 0.3887, 0.5721, 0.8728], ["Sr", 0.8198, 0.4777, 0.9302], ["O", 0.4973, 0.9885, 0.9656], ["O", 0.8381, 0.6698, 0.9632], ["O", 0.0653, 0.0828, 0.7249], ["O", 0.3271, 0.8491, 0.8608], ["Ga", 0.67, 0.1862, 0.6561], ["O", 0.2069, 0.2584, 0.8762], ["O", 0.5179, 0.8825, 0.7258], ["Ga", 0.0962, 0.2767, 0.7126], ["Ga", 0.8108, 0.3202, 0.7198], ["Sr", 0.0911, 0.9773, 0.7944], ["Ga", 0.3312, 0.4979, 0.6568], ["Ga", 0.656, 0.6627, 0.6577], ["O", 0.4904, 0.3494, 0.8443], ["Ga", 0.3183, 0.9873, 0.6536], ["O", 0.0066, 0.8105, 0.7244], ["O", 0.4853, 0.3452, 0.7265], ["O", 0.0052, 0.1753, 0.6755], ["Sr", 0.3274, 0.0041, 0.9316], ["Sr", 0.2999, 0.323, 0.932], ["O", 0.4899, 0.9963, 0.6301], ["Ga", 0.8232, 0.6793, 0.8817], ["O", 0.3106, 0.145, 0.6301], ["O", 0.5661, 0.7784, 0.8284], ["O", 0.3335, 0.2197, 0.7773], ["O", 0.9773, 0.6443, 0.8762], ["Ga", 0.9943, 0.6639, 0.7518], ["O", 0.1713, 0.8344, 0.6315], ["O", 0.6857, 0.8383, 0.9631], ["O", 0.9957, 0.024, 0.6315], ["Ga", 0.0016, 0.3429, 0.6565], ["O", 0.3335, 0.1707, 0.9637], ["O", 0.0103, 0.5127, 0.9636], ["Sr", 0.6722, 0.5784, 0.7368]]}, "structure_after_r2scan": {"lattice_angstrom": [[9.228, 5.328, 0.0], [-9.228, 5.328, 0.0], [0.0, 0.0, 46.005]], "sites_fractional": [["Si", 0.0001, 0.499, 0.5965], ["Si", 0.1652, 0.8324, 0.5967], ["Si", 0.9988, 0.0025, 0.5961], ["Si", 0.1668, 0.3347, 0.5945], ["Si", 0.3326, 0.667, 0.5962], ["Si", 0.3308, 0.1645, 0.5949], ["Si", 0.4984, 0.5016, 0.5957], ["Si", 0.6656, 0.834, 0.5953], ["Si", 0.4974, 0.9996, 0.5943], ["Si", 0.6667, 0.3325, 0.5964], ["Si", 0.8284, 0.6683, 0.5967], ["Si", 0.8334, 0.1679, 0.5949], ["C", 0.1657, 0.6662, 0.5827], ["C", 0.3314, 0.999, 0.5815], ["C", 0.1656, 0.1673, 0.5819], ["C", 0.3322, 0.5008, 0.5819], ["C", 0.499, 0.8332, 0.5822], ["C", 0.4993, 0.3339, 0.583], ["C", 0.6642, 0.6676, 0.5819], ["C", 0.8319, 0.0002, 0.5823], ["C", 0.6662, 0.1661, 0.5819], ["C", 0.8333, 0.502, 0.5833], ["C", 0.9983, 0.8343, 0.5833], ["C", 0.9995, 0.3333, 0.5819], ["Si", 0.1664, 0.6665, 0.5414], ["Si", 0.3327, 0.9995, 0.5408], ["Si", 0.1664, 0.1666, 0.5408], ["Si", 0.3331, 0.5002, 0.5409], ["Si", 0.4997, 0.8329, 0.5409], ["Si", 0.5, 0.3335, 0.5414], ["Si", 0.6662, 0.6667, 0.5409], ["Si", 0.833, 0.9998, 0.5409], ["Si", 0.6666, 0.1666, 0.5409], ["Si", 0.8336, 0.5007, 0.5416], ["Si", 0.9997, 0.8334, 0.5416], ["Si", 0.9999, 0.3334, 0.5408], ["C", 0.1667, 0.5, 0.5274], ["C", 0.3333, 0.8333, 0.5274], ["C", 0.1667, 1.0, 0.5274], ["C", 0.3333, 0.3333, 0.5274], ["C", 0.5, 0.6667, 0.5274], ["C", 0.5, 0.1667, 0.5274], ["C", 0.6667, 0.5, 0.5274], ["C", 0.8333, 0.8333, 0.5274], ["C", 0.6667, 1.0, 0.5274], ["C", 0.8333, 0.3333, 0.5274], ["C", 0.0, 0.6667, 0.5274], ["C", 0.0, 0.1667, 0.5274], ["Si", 0.1667, 0.5, 0.4862], ["Si", 0.3333, 0.8333, 0.4862], ["Si", 0.1667, 1.0, 0.4862], ["Si", 0.3333, 0.3333, 0.4862], ["Si", 0.5, 0.6667, 0.4862], ["Si", 0.5, 0.1667, 0.4862], ["Si", 0.6667, 0.5, 0.4862], ["Si", 0.8333, 0.8333, 0.4862], ["Si", 0.6667, 1.0, 0.4862], ["Si", 0.8333, 0.3333, 0.4862], ["Si", 0.0, 0.6667, 0.4862], ["Si", 0.0, 0.1667, 0.4862], ["C", 0.1667, 0.6667, 0.4725], ["C", 0.3333, 0.0, 0.4725], ["C", 0.1667, 0.1667, 0.4725], ["C", 0.3333, 0.5, 0.4725], ["C", 0.5, 0.8333, 0.4725], ["C", 0.5, 0.3333, 0.4725], ["C", 0.6667, 0.6667, 0.4725], ["C", 0.8333, 0.0, 0.4725], ["C", 0.6667, 0.1667, 0.4725], ["C", 0.8333, 0.5, 0.4725], ["C", 0.0, 0.8333, 0.4725], ["C", 0.0, 0.3333, 0.4725], ["Si", 0.1667, 0.6667, 0.4315], ["Si", 0.3333, 0.0, 0.4315], ["Si", 0.1667, 0.1667, 0.4315], ["Si", 0.3333, 0.5, 0.4315], ["Si", 0.5, 0.8333, 0.4315], ["Si", 0.5, 0.3333, 0.4315], ["Si", 0.6667, 0.6667, 0.4315], ["Si", 0.8333, 0.0, 0.4315], ["Si", 0.6667, 0.1667, 0.4315], ["Si", 0.8333, 0.5, 0.4315], ["Si", 0.0, 0.8333, 0.4315], ["Si", 0.0, 0.3333, 0.4315], ["C", 1.0, 0.5, 0.4179], ["C", 0.1667, 0.8333, 0.4179], ["C", 0.0, 0.0, 0.4179], ["C", 0.1667, 0.3333, 0.4179], ["C", 0.3333, 0.6667, 0.4179], ["C", 0.3333, 0.1667, 0.4179], ["C", 0.5, 0.5, 0.4179], ["C", 0.6667, 0.8333, 0.4179], ["C", 0.5, 1.0, 0.4179], ["C", 0.6667, 0.3333, 0.4179], ["C", 0.8333, 0.6667, 0.4179], ["C", 0.8333, 0.1667, 0.4179], ["Si", 1.0, 0.5, 0.3768], ["Si", 0.1667, 0.8333, 0.3768], ["Si", 0.0, 0.0, 0.3768], ["Si", 0.1667, 0.3333, 0.3768], ["Si", 0.3333, 0.6667, 0.3768], ["Si", 0.3333, 0.1667, 0.3768], ["Si", 0.5, 0.5, 0.3768], ["Si", 0.6667, 0.8333, 0.3768], ["Si", 0.5, 1.0, 0.3768], ["Si", 0.6667, 0.3333, 0.3768], ["Si", 0.8333, 0.6667, 0.3768], ["Si", 0.8333, 0.1667, 0.3768], ["C", 0.1667, 0.6667, 0.3631], ["C", 0.3333, 0.0, 0.3631], ["C", 0.1667, 0.1667, 0.3631], ["C", 0.3333, 0.5, 0.3631], ["C", 0.5, 0.8333, 0.3631], ["C", 0.5, 0.3333, 0.3631], ["C", 0.6667, 0.6667, 0.3631], ["C", 0.8333, 0.0, 0.3631], ["C", 0.6667, 0.1667, 0.3631], ["C", 0.8333, 0.5, 0.3631], ["C", 0.0, 0.8333, 0.3631], ["C", 0.0, 0.3333, 0.3631], ["H", 0.1667, 0.6667, 0.3398], ["H", 0.3333, 0.0, 0.3398], ["H", 0.1667, 0.1667, 0.3398], ["H", 0.3333, 0.5, 0.3398], ["H", 0.5, 0.8333, 0.3398], ["H", 0.5, 0.3333, 0.3398], ["H", 0.6667, 0.6667, 0.3398], ["H", 0.8333, 0.0, 0.3398], ["H", 0.6667, 0.1667, 0.3398], ["H", 0.8333, 0.5, 0.3398], ["H", 0.0, 0.8333, 0.3398], ["H", 0.0, 0.3333, 0.3398], ["Si", 0.0005, 0.4982, 0.0002], ["Si", 0.1661, 0.8322, 0.0012], ["Si", 0.004, 0.002, 0.9994], ["Si", 0.1647, 0.3345, 0.9992], ["Si", 0.3362, 0.6639, 0.0011], ["Si", 0.3333, 0.1677, 0.9994], ["Si", 0.499, 0.5003, 0.997], ["Si", 0.6716, 0.8342, 0.9998], ["Si", 0.4983, 0.9951, 0.0016], ["Si", 0.6629, 0.327, 0.0002], ["Si", 0.8338, 0.6662, 0.0], ["Si", 0.8348, 0.1661, 0.9996], ["C", 0.1677, 0.6651, 0.0139], ["C", 0.333, 0.9995, 0.0137], ["C", 0.1673, 0.1676, 0.0133], ["C", 0.3344, 0.4983, 0.0136], ["C", 0.5028, 0.831, 0.0138], ["C", 0.5006, 0.3345, 0.0126], ["C", 0.6667, 0.6653, 0.0129], ["C", 0.8362, 0.0008, 0.0133], ["C", 0.6661, 0.1634, 0.0141], ["C", 0.832, 0.4975, 0.0125], ["C", 0.0001, 0.8328, 0.0137], ["C", 0.9981, 0.3326, 0.0137], ["Si", 0.1667, 0.6659, 0.0549], ["Si", 0.3331, 0.0002, 0.0547], ["Si", 0.1666, 0.1668, 0.0542], ["Si", 0.3338, 0.4993, 0.0543], ["Si", 0.5009, 0.8326, 0.0548], ["Si", 0.4999, 0.3341, 0.054], ["Si", 0.6661, 0.666, 0.0542], ["Si", 0.834, 0.0003, 0.0544], ["Si", 0.6666, 0.1661, 0.0548], ["Si", 0.8328, 0.4994, 0.0543], ["Si", 0.9999, 0.8335, 0.0547], ["Si", 0.9996, 0.3331, 0.0545], ["C", 0.1667, 0.5, 0.0683], ["C", 0.3333, 0.8333, 0.0683], ["C", 0.1667, 1.0, 0.0683], ["C", 0.3333, 0.3333, 0.0683], ["C", 0.5, 0.6667, 0.0683], ["C", 0.5, 0.1667, 0.0683], ["C", 0.6667, 0.5, 0.0683], ["C", 0.8333, 0.8333, 0.0683], ["C", 0.6667, 1.0, 0.0683], ["C", 0.8333, 0.3333, 0.0683], ["C", 0.0, 0.6667, 0.0683], ["C", 0.0, 0.1667, 0.0683], ["Si", 0.1667, 0.5, 0.1095], ["Si", 0.3333, 0.8333, 0.1095], ["Si", 0.1667, 1.0, 0.1095], ["Si", 0.3333, 0.3333, 0.1095], ["Si", 0.5, 0.6667, 0.1095], ["Si", 0.5, 0.1667, 0.1095], ["Si", 0.6667, 0.5, 0.1095], ["Si", 0.8333, 0.8333, 0.1095], ["Si", 0.6667, 1.0, 0.1095], ["Si", 0.8333, 0.3333, 0.1095], ["Si", 0.0, 0.6667, 0.1095], ["Si", 0.0, 0.1667, 0.1095], ["C", 0.1667, 0.6667, 0.1232], ["C", 0.3333, 0.0, 0.1232], ["C", 0.1667, 0.1667, 0.1232], ["C", 0.3333, 0.5, 0.1232], ["C", 0.5, 0.8333, 0.1232], ["C", 0.5, 0.3333, 0.1232], ["C", 0.6667, 0.6667, 0.1232], ["C", 0.8333, 0.0, 0.1232], ["C", 0.6667, 0.1667, 0.1232], ["C", 0.8333, 0.5, 0.1232], ["C", 0.0, 0.8333, 0.1232], ["C", 0.0, 0.3333, 0.1232], ["Si", 0.1667, 0.6667, 0.1642], ["Si", 0.3333, 0.0, 0.1642], ["Si", 0.1667, 0.1667, 0.1642], ["Si", 0.3333, 0.5, 0.1642], ["Si", 0.5, 0.8333, 0.1642], ["Si", 0.5, 0.3333, 0.1642], ["Si", 0.6667, 0.6667, 0.1642], ["Si", 0.8333, 0.0, 0.1642], ["Si", 0.6667, 0.1667, 0.1642], ["Si", 0.8333, 0.5, 0.1642], ["Si", 0.0, 0.8333, 0.1642], ["Si", 0.0, 0.3333, 0.1642], ["C", 1.0, 0.5, 0.1778], ["C", 0.1667, 0.8333, 0.1778], ["C", 0.0, 0.0, 0.1778], ["C", 0.1667, 0.3333, 0.1778], ["C", 0.3333, 0.6667, 0.1778], ["C", 0.3333, 0.1667, 0.1778], ["C", 0.5, 0.5, 0.1778], ["C", 0.6667, 0.8333, 0.1778], ["C", 0.5, 1.0, 0.1778], ["C", 0.6667, 0.3333, 0.1778], ["C", 0.8333, 0.6667, 0.1778], ["C", 0.8333, 0.1667, 0.1778], ["Si", 1.0, 0.5, 0.2189], ["Si", 0.1667, 0.8333, 0.2189], ["Si", 0.0, 0.0, 0.2189], ["Si", 0.1667, 0.3333, 0.2189], ["Si", 0.3333, 0.6667, 0.2189], ["Si", 0.3333, 0.1667, 0.2189], ["Si", 0.5, 0.5, 0.2189], ["Si", 0.6667, 0.8333, 0.2189], ["Si", 0.5, 1.0, 0.2189], ["Si", 0.6667, 0.3333, 0.2189], ["Si", 0.8333, 0.6667, 0.2189], ["Si", 0.8333, 0.1667, 0.2189], ["C", 0.1667, 0.6667, 0.2326], ["C", 0.3333, 0.0, 0.2326], ["C", 0.1667, 0.1667, 0.2326], ["C", 0.3333, 0.5, 0.2326], ["C", 0.5, 0.8333, 0.2326], ["C", 0.5, 0.3333, 0.2326], ["C", 0.6667, 0.6667, 0.2326], ["C", 0.8333, 0.0, 0.2326], ["C", 0.6667, 0.1667, 0.2326], ["C", 0.8333, 0.5, 0.2326], ["C", 0.0, 0.8333, 0.2326], ["C", 0.0, 0.3333, 0.2326], ["H", 0.1667, 0.6667, 0.2559], ["H", 0.3333, 0.0, 0.2559], ["H", 0.1667, 0.1667, 0.2559], ["H", 0.3333, 0.5, 0.2559], ["H", 0.5, 0.8333, 0.2559], ["H", 0.5, 0.3333, 0.2559], ["H", 0.6667, 0.6667, 0.2559], ["H", 0.8333, 0.0, 0.2559], ["H", 0.6667, 0.1667, 0.2559], ["H", 0.8333, 0.5, 0.2559], ["H", 0.0, 0.8333, 0.2559], ["H", 0.0, 0.3333, 0.2559], ["O", 0.1597, 0.9611, 0.8923], ["Ga", 0.184, 0.0002, 0.7157], ["O", 0.2452, 0.408, 0.7394], ["Ga", 0.7678, 0.8926, 0.8498], ["O", 0.9379, 0.7177, 0.7848], ["O", 0.8415, 0.3302, 0.679], ["O", 0.7198, 0.0539, 0.782], ["O", 0.8712, 0.5161, 0.7292], ["O", 0.6614, 0.5253, 0.6818], ["O", 0.2617, 0.6375, 0.8205], ["O", 0.3461, 0.6685, 0.6322], ["O", 0.6163, 0.5531, 0.7912], ["O", 0.5908, 0.2663, 0.7851], ["O", 0.6771, 0.948, 0.8756], ["Ga", 0.4826, 0.207, 0.7501], ["O", 0.3501, 0.0306, 0.7321], ["O", 0.8181, 0.8549, 0.6822], ["Ga", 0.1696, 0.1609, 0.655], ["O", 0.6689, 0.8395, 0.6323], ["Ga", 0.4988, 0.3385, 0.6862], ["O", 0.9625, 0.0139, 0.8432], ["O", 0.0646, 0.1905, 0.7859], ["O", 0.2496, 0.0588, 0.8349], ["O", 0.6603, 0.3071, 0.9641], ["O", 0.2332, 0.7252, 0.9132], ["Ga", 0.6877, 0.19, 0.8044], ["Ga", 0.4978, 0.6301, 0.8025], ["O", 0.4916, 0.6688, 0.6763], ["O", 0.3503, 0.4358, 0.8104], ["Ga", 0.3795, 0.9972, 0.8328], ["O", 0.8397, 0.1732, 0.6316], ["O", 0.8268, 0.165, 0.9638], ["Ga", 0.3016, 0.7475, 0.7872], ["Sr", 0.0066, 0.4648, 0.8419], ["O", 0.4961, 0.5159, 0.6315], ["O", 0.4933, 0.5055, 0.9614], ["Ga", 0.8998, 0.9173, 0.7184], ["O", 0.794, 0.3084, 0.8734], ["O", 0.6819, 0.5008, 0.8904], ["Ga", 0.4947, 0.8354, 0.6567], ["O", 0.5801, 0.1196, 0.8391], ["O", 0.6697, 0.3219, 0.6314], ["O", 0.3231, 0.3277, 0.6756], ["O", 0.9394, 0.2623, 0.7343], ["Sr", 0.3206, 0.651, 0.7183], ["O", 0.173, 0.6749, 0.7569], ["Ga", 0.6276, 0.8982, 0.7573], ["Ga", 0.6703, 0.1132, 0.8777], ["Ga", 0.4003, 0.7239, 0.8506], ["O", 0.355, 0.9328, 0.7954], ["O", 0.005, 0.4885, 0.6321], ["Ga", 0.1674, 0.7955, 0.8845], ["O", 0.5052, 0.1656, 0.6772], ["O", 0.7682, 0.8511, 0.7478], ["O", 0.8836, 0.3125, 0.8009], ["O", 0.1707, 0.3388, 0.6311], ["O", 0.3374, 0.6697, 0.9651], ["O", 0.4615, 0.7209, 0.7722], ["Ga", 0.6774, 0.3855, 0.861], ["Sr", 0.5136, 0.7017, 0.9279], ["Ga", 0.4916, 0.3475, 0.8038], ["O", 0.1676, 0.8227, 0.9654], ["Ga", 0.8513, 0.8396, 0.9473], ["Ga", 0.7954, 0.6251, 0.8117], ["O", 0.7863, 0.4687, 0.8282], ["Ga", 0.2428, 0.3266, 0.7739], ["Sr", 0.9381, 0.6191, 0.6679], ["O", 0.8092, 0.796, 0.9085], ["O", 0.1882, 0.0165, 0.6768], ["O", 0.664, 0.0166, 0.6728], ["O", 0.1558, 0.3418, 0.9648], ["O", 0.3656, 0.8735, 0.68], ["Ga", 0.133, 0.0689, 0.864], ["Ga", 0.8329, 0.0064, 0.6576], ["O", 0.0037, 0.9949, 0.9635], ["Ga", 0.3586, 0.4055, 0.8547], ["Ga", 0.6606, 0.1414, 0.9493], ["Ga", 0.9136, 0.2059, 0.7735], ["O", 0.8111, 0.6733, 0.6321], ["O", 0.7848, 0.7258, 0.8442], ["Ga", 0.5017, 0.0241, 0.7071], ["O", 0.6363, 0.1877, 0.7303], ["O", 0.5874, 0.1172, 0.9121], ["Ga", 0.177, 0.6661, 0.9506], ["O", 0.1615, 0.4563, 0.6829], ["O", 0.3911, 0.5743, 0.8724], ["Sr", 0.8145, 0.4831, 0.9322], ["O", 0.5009, 0.9895, 0.9658], ["O", 0.8376, 0.6726, 0.9639], ["O", 0.0759, 0.091, 0.7257], ["O", 0.3398, 0.8551, 0.8613], ["Ga", 0.6752, 0.1885, 0.6558], ["O", 0.2181, 0.2609, 0.8757], ["O", 0.5228, 0.8875, 0.7266], ["Ga", 0.1058, 0.2842, 0.7122], ["Ga", 0.8184, 0.3264, 0.7194], ["Sr", 0.0987, 0.9868, 0.7936], ["Ga", 0.3332, 0.4987, 0.6564], ["Ga", 0.6556, 0.6614, 0.6566], ["O", 0.4977, 0.3524, 0.844], ["Ga", 0.3204, 0.9873, 0.6534], ["O", 0.0159, 0.8187, 0.7253], ["O", 0.4953, 0.3497, 0.7263], ["O", 0.0082, 0.1766, 0.676], ["Sr", 0.3328, 0.0034, 0.9328], ["Sr", 0.2897, 0.3126, 0.9331], ["O", 0.4901, 0.9949, 0.6305], ["Ga", 0.8305, 0.6848, 0.8812], ["O", 0.3126, 0.1453, 0.6305], ["O", 0.5726, 0.7804, 0.8289], ["O", 0.343, 0.2273, 0.7773], ["O", 0.9861, 0.6543, 0.8743], ["Ga", 0.0032, 0.6692, 0.7516], ["O", 0.1706, 0.8334, 0.632], ["O", 0.6861, 0.837, 0.9636], ["O", 0.9965, 0.0238, 0.632], ["Ga", 0.005, 0.3437, 0.6562], ["O", 0.3325, 0.168, 0.9643], ["O", 0.0083, 0.5124, 0.9638], ["Sr", 0.6787, 0.587, 0.7345]]}, "definitions": "The barrier for holes is the channel's valence edge less the insulator's, and that for electrons is the insulator's conduction edge less the channel's. By our own rule, the glass's valence edge passes over one filled level for every 20 anions, which in oxides usually puts it 0.2 to 0.7 eV under the highest, and with nitrogen can put it further. Its conduction edge passes over up to as many empty levels that are spread over fewer than ten atoms.", "run_times": ["r²SCAN and HSE06 on the channel's crystal (8 atoms): 8 s on 16 vCPUs (Intel Xeon).", "melt, quench and vibrations of the glass with PET-MAD, 6 runs (120 atoms): 3,420 to 3,560 s each on 4 vCPUs (AMD EPYC).", "r²SCAN relaxation of the glass in the DFT code, 6 runs (120 atoms): 211 to 1,237 s each on 16 vCPUs (AMD EPYC).", "levels of the glass in the DFT code, once with HSE06 and twice with dielectric-dependent PBE0, 6 runs (120 atoms): 498 to 1,607 s each on 16 vCPUs (AMD EPYC, Intel Xeon).", "melt and quench of the insulator on the channel with PET-MAD, 10 runs (288 atoms): 855 to 1,769 s each on 16 vCPUs (AMD EPYC, Intel Xeon).", "r²SCAN relaxation of the stack in the DFT code, 10 runs (384 atoms): 223 to 893 s each on 16 vCPUs (AMD EPYC, Intel Xeon)."]}